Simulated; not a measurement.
{"formula": "Li2LaIrH8", "space_group": "P-3", "property": "spin–orbit splittings at the band edges", "method": {"name": "r²SCAN with spin–orbit coupling", "program": "dft", "known_error": "In our tests on 11 semiconductors with no atom heavier than tellurium, r²SCAN's split-off energies were typically 5% under the measured ones (in Carrier and Wei, arXiv:cond-mat/0403409), while its gaps are usually too narrow, and its spin splittings have had only one test against measurement (Sakano et al., arXiv:1205.3005)."}, "notes": ["The bands, and so the gap, were made self-consistent with spin–orbit coupling, with no atom moved.", "The crystal has an inversion, which with time reversal keeps every level twofold, so no band's spins are split.", "The remaining notes are on the crystal's structure and ground state.", "The gap in r²SCAN is typically 20 to 30% too narrow, by our tests."], "values": {"r²SCAN_gap_without_the_coupling_eV": 2.52, "r²SCAN_gap_with_the_coupling_eV": 2.54, "valence_top_at": "Γ", "conduction_bottom_at": "M", "valence_spin_splitting_meV": 0, "valence_spin_splitting_coefficient_α_eV_Å": 0, "conduction_spin_splitting_meV": 0, "conduction_spin_splitting_coefficient_α_eV_Å": 0}, "structure": {"cell": {"a": 4.534, "c": 6.328}, "sites": [["Li", "2d", "1/3", "2/3", 0.3876], ["La", "1a", 0, 0, 0], ["Ir", "1b", 0, 0, 0.5], ["H", "2d", "1/3", "2/3", 0.0579], ["H", "6g", 0.1378, 0.3376, 0.6556]], "relaxed_in": "r²SCAN", "starting_structure": "a calculated one from the Alexandria database"}, "ground_state": {"method": "r²SCAN", "program": "dft", "energy_above_hull_meV_per_atom": 7, "magnetic_order": "none"}, "notes_on_the_results": {"notes": ["Without the coupling, neither edge is a threefold level that lies clear of the other bands, so no split-off energy is given."]}, "run_times": {"this_property": ["r²SCAN+SOC single point with band energies (12 atoms, 81 k-points, with a search for the band edges over many further k-points): 5 s on 16 vCPUs (Intel Xeon)."]}}